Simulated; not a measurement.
{"material": "YCu₅ on H-terminated diamond(001)", "family": "contacts to diamond", "design": {"semiconductor": "diamond", "face": "(001)", "contact": "YCu5", "termination": "H"}, "name": "YCu₅ on H-terminated diamond(001)", "semiconductor": "diamond", "semiconductor_face": "(001)", "contact": "YCu5", "contact_structure": "relaxed from COD 2106139", "contact_space_group": "P6/mmm", "spin": "none, so any magnetic order is left out", "terminating_element": "H", "segregated_element": null, "method": "Periodic cells of alternating semiconductor and contact, each with two interfaces and its own orientation of the contact, which takes the strain. The learned potential PET-MAD chose each cell's endings and arrangement. Our DFT code then relaxed all but the semiconductor's middle in r²SCAN (PAW, 480 eV). A barrier joins r²SCAN's Fermi level to the bulk's HSE06 band edges through the electrostatic potential in that middle, with spin–orbit coupling in the valence edge. It and the interface energy are means of the cell's two interfaces. The interface energy is against the bulk semiconductor and the strained contact, whose strain energy is the learned potential's, at the chemical potentials given, which are in the middle of any range that is left free, and against the pure element for any added atoms. That with no reservoir has each cell at the potentials that favour it least, of those that the two crystals allow. A relaxation has settled once its forces are under 0.12 eV/Å and the next step promises under 0.03 eV, or once they are under 0.35 eV/Å and two steps have gained under 0.03 eV.", "check_against_measurements": {"summary": "This method failed its comparison with measurements on such contacts. Against published hole barriers of 38 contacts on bare or terminated diamond, it was 0.62 eV off (root mean square), and 0.31 eV too high on average. The difference between two contacts or terminations was 0.66 eV off, which ties with the 0.67 eV of predicting none. Compounds and interface energies are unchecked. That comparison came before terminated faces were made to keep their order, and a rerun of most of those cases was no better. The calculated gap is 5.30 eV, against a measured 5.47 (as quoted by Baumann and Nemanich, Journal of Applied Physics 83, 2072, 1998). So these values are this method's, and aren't known to be a real contact's.", "properties": {}}, "notes": ["with one cell, the barrier is that of the arrangement found, and another search could give a different one", "every interface is clean and at 0 K; the search lets the outer 3 to 4 Å of each crystal mix, which for a reactive metal can take up most or all of the contact, as that may be only 11 Å thick", "the search is short and can miss the lowest arrangement, and the barriers have no image lowering or band bending", "the k-mesh is shifted to leave out the zone's centre, so states at a band's very edge aren't sampled; a negative barrier means that the Fermi level lies in the band, and its size is rough", "VASP supplied the band edges' small steps from the k-mesh to the true extrema, and the spin–orbit shift", "each face has one terminating atom for each of its outer atoms, and the search favoured arrangements that keep that layer on it under the contact"], "electron_barrier_eV": 3.75, "hole_barrier_eV": 1.54, "hse06_band_gap_eV": 5.3, "interface_energy_J_per_m2": 1.46, "interface_energy_with_no_reservoir_J_per_m2": 1.67, "values_are": "means over the cells", "cells_without_a_result": 0, "barrier_standard_error_eV": 0.14, "barrier_standard_error_is": "from the 0.14 eV by which such a contact's cells usually scatter", "chemical_potentials_against_the_elements_eV": {"C": 0.0, "Y": -0.6, "Cu": -0.12}, "cells": [{"contact_face": "(10-10)", "contact_strains_percent": [0.8, -6.5], "area_angstrom2": 38.0, "formula": "C132H12Cu32Y8", "electron_barrier_eV": 3.75, "hole_barrier_eV": 1.54, "interface_energy_J_per_m2": 1.46, "k_mesh": [6, 4, 1], "largest_force_eV_per_angstrom": 0.281, "relaxation_settled": true, "thickest_mixed_layer_angstrom": 0.0, "contact_atoms": 40, "contact_atoms_over_3.6_angstrom_from_the_semiconductors": 40, "structure_from_the_learned_potential": {"lattice_angstrom": [[5.035, 0.0, 0.0], [0.0, 7.553, 0.0], [2.471, -1.182, 38.978]], "species": ["Cu", "Cu", "Cu", "Cu", "Cu", "Cu", "Cu", "Cu", "Y", "Y", "Cu", "Cu", "H", "H", "H", "H", "H", "H", "C", "C", "C", "C", "C", "C", "C", "C", "C", "C", "C", "C", "C", "C", "C", "C", "C", "C", "C", "C", "C", "C", "C", "C", "C", "C", "C", "C", "C", "C", "C", "C", "C", "C", "C", "C", "C", "C", "C", "C", "C", "C", "C", "C", "C", "C", "C", "C", "C", "C", "C", "C", "C", "C", "C", "C", "C", "C", "C", "C", "C", "C", "C", "C", "C", "C", "C", "C", "C", "C", "C", "C", "C", "C", "C", "C", "C", "C", "C", "C", "C", "C", "C", "C", "C", "C", "C", "C", "C", "C", "C", "C", "C", "C", "C", "C", "C", "C", "C", "C", "C", "C", "C", "C", "C", "C", "C", "C", "C", "C", "C", "C", "C", "C", "C", "C", "C", "C", "C", "C", "C", "C", "C", "C", "C", "C", "C", "C", "C", "C", "C", "C", "H", "H", "H", "H", "H", "H", "Cu", "Cu", "Y", "Y", "Cu", "Cu", "Cu", "Cu", "Cu", "Cu", "Cu", "Cu", "Y", "Y", "Cu", "Cu", "Cu", "Cu", "Cu", "Cu", "Cu", "Cu", "Cu", "Cu", "Y", "Y", "Cu", "Cu"], "cartesian_positions_angstrom": [[-0.001, 1.897, -15.127], [5.033, 5.672, -15.125], [1.246, 0.008, -14.367], [3.787, 0.01, -14.37], [1.242, 3.785, -14.354], [3.79, 3.784, -14.356], [2.518, 5.67, -13.649], [2.516, 1.899, -13.645], [5.037, 1.873, -12.224], [0.002, 5.695, -12.221], [2.519, 0.008, -12.204], [2.518, 3.788, -12.181], [3.75, 1.251, -9.831], [1.268, 3.772, -9.818], [3.748, 6.293, -9.819], [1.293, 6.298, -9.82], [1.296, 1.254, -9.825], [3.777, 3.774, -9.82], [4.232, 6.287, -8.824], [4.228, 1.256, -8.833], [0.812, 3.766, -8.811], [0.812, 6.285, -8.824], [0.81, 1.256, -8.831], [4.234, 3.767, -8.815], [3.872, -0.005, -8.017], [1.168, 2.508, -8.011], [3.868, 2.509, -8.012], [1.167, -0.002, -8.017], [3.872, 5.026, -8.011], [1.167, 5.031, -8.008], [2.523, -0.004, -7.203], [2.519, 2.506, -7.202], [2.52, 5.031, -7.206], [5.035, -0.004, -7.025], [5.034, 2.518, -7.024], [0.003, 5.035, -7.02], [2.517, 6.289, -6.276], [2.52, 1.253, -6.27], [2.516, 3.769, -6.281], [5.035, 1.258, -6.176], [5.033, 6.291, -6.171], [-0.002, 3.774, -6.174], [3.767, 1.254, -5.335], [1.27, 6.291, -5.337], [3.763, 6.29, -5.335], [1.269, 1.254, -5.335], [3.762, 3.774, -5.336], [1.27, 3.772, -5.338], [3.763, 2.513, -4.448], [3.764, -0.004, -4.448], [1.273, 5.03, -4.451], [1.272, 2.516, -4.449], [3.762, 5.032, -4.447], [1.272, 7.548, -4.446], [2.518, 0.0, -3.561], [2.518, 2.518, -3.561], [2.518, 5.036, -3.561], [0.0, 0.0, -3.561], [0.0, 2.518, -3.561], [0.0, 5.036, -3.561], [2.518, 1.259, -2.67], [2.518, 3.777, -2.67], [2.518, 6.294, -2.67], [0.0, 1.259, -2.67], [0.0, 3.777, -2.67], [5.036, 6.294, -2.67], [3.777, 6.294, -1.78], [3.777, 1.259, -1.78], [3.777, 3.777, -1.78], [1.259, 6.294, -1.78], [1.259, 1.259, -1.78], [1.259, 3.777, -1.78], [3.777, 7.553, -0.89], [3.777, 2.518, -0.89], [3.777, 5.036, -0.89], [1.259, 7.553, -0.89], [1.259, 2.518, -0.89], [1.259, 5.036, -0.89], [0.0, 5.036, 0.0], [0.0, 0.0, 0.0], [0.0, 2.518, 0.0], [2.518, 5.036, 0.0], [2.518, 0.0, 0.0], [2.518, 2.518, 0.0], [0.0, 6.294, 0.89], [0.0, 1.259, 0.89], [0.0, 3.777, 0.89], [2.518, 6.294, 0.89], [2.518, 1.259, 0.89], [2.518, 3.777, 0.89], [1.259, 3.777, 1.78], [1.259, 6.294, 1.78], [1.259, 1.259, 1.78], [3.777, 3.777, 1.78], [3.777, 6.294, 1.78], [3.777, 1.259, 1.78], [1.259, 5.036, 2.67], [1.259, 7.553, 2.67], [1.259, 2.518, 2.67], [3.777, 5.036, 2.67], [3.777, 7.553, 2.67], [3.777, 2.518, 2.67], [2.518, 2.518, 3.561], [2.518, 5.036, 3.561], [2.518, 0.0, 3.561], [5.036, 2.518, 3.561], [5.036, 5.036, 3.561], [5.036, 0.0, 3.561], [2.519, 1.258, 4.448], [2.521, 3.776, 4.447], [2.521, 6.295, 4.444], [0.002, 6.294, 4.458], [0.003, 3.777, 4.457], [0.002, 1.259, 4.456], [3.764, 3.776, 5.341], [3.765, 1.257, 5.342], [3.762, 6.295, 5.342], [1.273, 1.255, 5.343], [1.278, 6.294, 5.341], [1.276, 3.778, 5.341], [3.762, 7.552, 6.229], [1.272, 7.549, 6.233], [3.766, 5.036, 6.228], [3.766, 2.518, 6.228], [1.274, 2.516, 6.23], [1.277, 5.037, 6.231], [0.0, 2.518, 7.07], [5.038, 5.038, 7.067], [-0.002, -0.002, 7.07], [2.519, 0.002, 7.174], [2.521, 5.034, 7.172], [2.521, 2.517, 7.169], [0.005, 1.259, 7.917], [0.006, 3.779, 7.918], [0.001, 6.294, 7.922], [2.525, 3.774, 8.098], [2.522, 1.261, 8.1], [2.519, 6.294, 8.099], [3.876, 3.778, 8.907], [1.168, 1.264, 8.906], [3.874, 1.256, 8.907], [1.171, 3.774, 8.905], [3.871, 6.295, 8.91], [1.165, 6.295, 8.908], [4.229, 0.0, 9.718], [4.239, 2.517, 9.704], [0.817, 2.519, 9.714], [0.81, 0.006, 9.709], [0.811, 5.032, 9.71], [4.23, 5.035, 9.715], [3.773, -0.004, 10.719], [3.795, 2.516, 10.709], [3.772, 5.039, 10.716], [1.252, 2.522, 10.722], [1.258, 5.037, 10.716], [1.257, 0.002, 10.714], [2.46, 2.603, 13.452], [2.465, 6.381, 13.465], [4.98, 0.713, 13.494], [4.98, 4.491, 13.492], [2.462, 4.49, 14.92], [2.464, 0.716, 14.922], [3.736, 2.604, 15.629], [1.19, 6.381, 15.628], [1.191, 2.604, 15.628], [3.734, 6.379, 15.634], [4.98, 0.715, 16.396], [4.982, 4.492, 16.395], [2.463, 0.716, 17.88], [2.465, 4.493, 17.879], [4.98, 6.38, 17.893], [4.98, 2.604, 17.892], [4.981, 0.715, 19.376], [4.983, 4.491, 19.376], [3.724, 6.38, 20.123], [3.724, 2.604, 20.123], [1.207, 6.381, 20.123], [1.206, 2.603, 20.125], [2.467, 0.715, 20.871], [2.465, 4.491, 20.87], [4.987, 0.715, 22.365], [4.985, 4.493, 22.364], [2.466, 6.38, 22.352], [2.466, 2.604, 22.355]]}, "structure_relaxed_in_r2scan": {"lattice_angstrom": [[5.035, 0.0, 0.0], [0.0, 7.553, 0.0], [2.471, -1.188, 39.383]], "species": ["Cu", "Cu", "Cu", "Cu", "Cu", "Cu", "Cu", "Cu", "Y", "Y", "Cu", "Cu", "H", "H", "H", "H", "H", "H", "C", "C", "C", "C", "C", "C", "C", "C", "C", "C", "C", "C", "C", "C", "C", "C", "C", "C", "C", "C", "C", "C", "C", "C", "C", "C", "C", "C", "C", "C", "C", "C", "C", "C", "C", "C", "C", "C", "C", "C", "C", "C", "C", "C", "C", "C", "C", "C", "C", "C", "C", "C", "C", "C", "C", "C", "C", "C", "C", "C", "C", "C", "C", "C", "C", "C", "C", "C", "C", "C", "C", "C", "C", "C", "C", "C", "C", "C", "C", "C", "C", "C", "C", "C", "C", "C", "C", "C", "C", "C", "C", "C", "C", "C", "C", "C", "C", "C", "C", "C", "C", "C", "C", "C", "C", "C", "C", "C", "C", "C", "C", "C", "C", "C", "C", "C", "C", "C", "C", "C", "C", "C", "C", "C", "C", "C", "C", "C", "C", "C", "C", "C", "H", "H", "H", "H", "H", "H", "Cu", "Cu", "Y", "Y", "Cu", "Cu", "Cu", "Cu", "Cu", "Cu", "Cu", "Cu", "Y", "Y", "Cu", "Cu", "Cu", "Cu", "Cu", "Cu", "Cu", "Cu", "Cu", "Cu", "Y", "Y", "Cu", "Cu"], "cartesian_positions_angstrom": [[-0.006, 1.904, -15.435], [5.028, 5.682, -15.441], [1.232, 0.017, -14.671], [3.789, 0.017, -14.67], [1.232, 3.793, -14.67], [3.789, 3.792, -14.67], [2.51, 5.685, -13.94], [2.51, 1.902, -13.934], [5.027, 1.929, -12.523], [-0.009, 5.672, -12.539], [2.51, 0.016, -12.486], [2.51, 3.795, -12.494], [3.77, 1.263, -9.837], [1.251, 3.785, -9.831], [3.769, 6.303, -9.835], [1.264, 6.306, -9.834], [1.266, 1.264, -9.832], [3.782, 3.787, -9.835], [4.223, 6.298, -8.832], [4.226, 1.267, -8.834], [0.809, 3.784, -8.824], [0.809, 6.297, -8.832], [0.812, 1.267, -8.829], [4.222, 3.784, -8.826], [3.868, 0.006, -8.026], [1.17, 2.525, -8.02], [3.866, 2.523, -8.021], [1.168, 0.003, -8.025], [3.862, 5.041, -8.019], [1.167, 5.042, -8.018], [2.52, 0.007, -7.219], [2.518, 2.522, -7.211], [2.514, 5.042, -7.208], [5.035, -0.004, -7.032], [5.035, 2.514, -7.03], [-0.003, 5.033, -7.028], [2.516, 6.305, -6.287], [2.517, 1.262, -6.287], [2.516, 3.781, -6.284], [5.033, 1.256, -6.18], [5.035, 6.291, -6.179], [0.0, 3.773, -6.179], [3.761, 1.261, -5.341], [1.272, 6.296, -5.34], [3.762, 6.294, -5.343], [1.271, 1.261, -5.343], [3.764, 3.779, -5.341], [1.27, 3.779, -5.339], [3.763, 2.519, -4.451], [3.763, 0.001, -4.453], [1.272, 5.037, -4.45], [1.272, 2.519, -4.451], [3.763, 5.038, -4.45], [1.273, 7.556, -4.452], [2.518, 0.0, -3.561], [2.518, 2.518, -3.561], [2.518, 5.036, -3.561], [0.0, 0.0, -3.561], [0.0, 2.518, -3.561], [0.0, 5.036, -3.561], [2.518, 1.259, -2.67], [2.518, 3.777, -2.67], [2.518, 6.294, -2.67], [0.0, 1.259, -2.67], [0.0, 3.777, -2.67], [5.036, 6.294, -2.67], [3.777, 6.294, -1.78], [3.777, 1.259, -1.78], [3.777, 3.777, -1.78], [1.259, 6.294, -1.78], [1.259, 1.259, -1.78], [1.259, 3.777, -1.78], [3.777, 7.553, -0.89], [3.777, 2.518, -0.89], [3.777, 5.036, -0.89], [1.259, 7.553, -0.89], [1.259, 2.518, -0.89], [1.259, 5.036, -0.89], [0.0, 5.036, 0.0], [0.0, 0.0, 0.0], [0.0, 2.518, 0.0], [2.518, 5.036, 0.0], [2.518, 0.0, 0.0], [2.518, 2.518, 0.0], [0.0, 6.294, 0.89], [0.0, 1.259, 0.89], [0.0, 3.777, 0.89], [2.518, 6.294, 0.89], [2.518, 1.259, 0.89], [2.518, 3.777, 0.89], [1.259, 3.777, 1.78], [1.259, 6.294, 1.78], [1.259, 1.259, 1.78], [3.777, 3.777, 1.78], [3.777, 6.294, 1.78], [3.777, 1.259, 1.78], [1.259, 5.036, 2.67], [1.259, 7.553, 2.67], [1.259, 2.518, 2.67], [3.777, 5.036, 2.67], [3.777, 7.553, 2.67], [3.777, 2.518, 2.67], [2.518, 2.518, 3.561], [2.518, 5.036, 3.561], [2.518, 0.0, 3.561], [5.036, 2.518, 3.561], [5.036, 5.036, 3.561], [5.036, 0.0, 3.561], [2.518, 1.259, 4.446], [2.518, 3.776, 4.446], [2.516, 6.295, 4.447], [-0.001, 6.294, 4.454], [0.001, 3.777, 4.455], [0.0, 1.259, 4.456], [3.763, 3.776, 5.34], [3.762, 1.258, 5.342], [3.762, 6.294, 5.341], [1.273, 1.26, 5.342], [1.271, 6.296, 5.341], [1.273, 3.775, 5.341], [3.761, 7.552, 6.231], [1.27, 7.554, 6.229], [3.762, 5.035, 6.232], [3.762, 2.518, 6.231], [1.272, 2.518, 6.233], [1.272, 5.036, 6.227], [-0.001, 2.516, 7.071], [5.036, 5.036, 7.068], [-0.001, -0.003, 7.07], [2.514, -0.003, 7.175], [2.514, 5.034, 7.174], [2.518, 2.517, 7.177], [-0.004, 1.256, 7.922], [-0.003, 3.777, 7.921], [-0.004, 6.293, 7.924], [2.515, 3.778, 8.102], [2.513, 1.256, 8.101], [2.512, 6.292, 8.103], [3.864, 3.774, 8.912], [1.165, 1.259, 8.912], [3.862, 1.259, 8.912], [1.165, 3.774, 8.912], [3.862, 6.295, 8.914], [1.164, 6.294, 8.915], [4.22, 0.002, 9.721], [4.221, 2.516, 9.72], [0.805, 2.516, 9.719], [0.805, 0.002, 9.721], [0.808, 5.033, 9.72], [4.222, 5.033, 9.718], [3.774, -0.005, 10.725], [3.785, 2.516, 10.728], [3.774, 5.04, 10.722], [1.24, 2.518, 10.727], [1.254, 5.04, 10.724], [1.251, -0.004, 10.725], [2.466, 2.603, 13.515], [2.466, 6.381, 13.511], [4.984, 0.712, 13.564], [4.983, 4.495, 13.562], [2.464, 4.493, 14.968], [2.466, 0.715, 14.97], [3.743, 2.605, 15.704], [1.188, 6.381, 15.708], [1.187, 2.604, 15.705], [3.742, 6.38, 15.707], [4.982, 0.716, 16.483], [4.984, 4.492, 16.482], [2.465, 0.716, 17.978], [2.466, 4.492, 17.977], [4.983, 6.381, 17.975], [4.983, 2.604, 17.974], [4.982, 0.716, 19.466], [4.984, 4.493, 19.465], [3.724, 6.38, 20.21], [3.725, 2.605, 20.21], [1.205, 6.381, 20.21], [1.205, 2.604, 20.21], [2.465, 0.716, 20.949], [2.464, 4.493, 20.95], [4.982, 0.718, 22.443], [4.982, 4.493, 22.441], [2.465, 6.382, 22.443], [2.465, 2.603, 22.444]]}}], "notes_on_the_results": {"notes": ["the search could add or remove atoms at the chemical potentials given, as if from a reservoir, and the interface energy includes what that gained; had the two crystals been their only source, with pure elements left over, the same cells would give 1.67 J/m², or less if those elements reacted in turn"]}, "run_times": ["structure search with the learned potential PET-MAD (184 atoms): 1,177 s on 16 vCPUs (AMD EPYC).", "r²SCAN relaxation in our DFT code (184 atoms): 491 s on 16 vCPUs (AMD EPYC).", "r²SCAN single point in our DFT code (184 atoms): 828 s on 16 vCPUs (Intel Xeon)."]}